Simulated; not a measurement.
{"material": "amorphous SiO₂/largely crystalline HfO₂ with an oxide layer of 75% Be and 25% Sr", "family": "dipole layers between amorphous silica and largely crystalline hafnia", "design": {"dopant": "Be", "codopant": "Sr", "share": 25}, "added_cations_1e14_per_cm2": {"Be": 5.44, "Sr": 1.81}, "method": "Learned potentials made this structure. NEP89 quenched the two films, and PET-MAD relaxed them, and then, with every mass set to 25 u, melted the middle of the stack at 5000 K, held it at 3200 K for 4.5 ps, cooled it to 1400 K in 9 ps and then to 100 K, and relaxed it. r²SCAN at 500 eV (PAW, Γ point, dipole correction) then relaxed it for up to 12 steps, towards 0.12 eV/Å. Atoms tagged 0 stayed where the potentials put them, and those tagged 2 moved as one body. The undoped stacks' and crystalline oxides' values were calculated beforehand in the DFT code, with the same PAW files. A threshold shift is the vacuum step of a blank, which is the same stack with a layer of HfO₂, less this stack's.", "check_against_measurements": "This method missed its check: for six elements, differences between mean shifts were 0.32 V off, where 0.25 was allowed and predicting no change gives 0.44. That supports a large change's direction, and not its size. The other quantities are unchecked. No measured shift was compared for Be. Measured with Sr alone, in other stacks: the most negative of five caps of unknown dose (Kirsch et al., Applied Physics Letters, 2008), whose shifts were 0.25 to 0.6 V in size (Sivasubramani et al., VLSI Symposium 2007).", "limits": "There is no silicon channel, gate metal or fixed charge, and the layer was put at the interface by hand. The potentials have no explicit long-range electrostatics. PET-MAD's energies favour large dipoles more than r²SCAN's do, so it probably exaggerates differences between layers. The slab's free faces can set its gap. The melt's height is fixed by an assumed volume for each oxide, which the added thickness mostly repeats.", "note": "This is one small glass. Its step scatters from glass to glass by 0.6 to 1.2 V, depending on the layer, so only the mean of many is a prediction. A state's shares are as the DFT code divides it among the atoms, and another division would give other shares.", "zero_of_the_shifts": "The blank only adds HfO₂ to HfO₂, which should shift nothing, yet its vacuum step lies 0.26 ± 0.05 V from that of the stack with no layer, for an unknown cause. So the zero of these shifts is unsure by about that much, and those from the blank were mostly more negative than the measured ones.", "threshold_shift_of_all_cells_V": {"mean": -0.321, "standard_error": 0.072, "cells": 128, "mean_from_the_stack_with_no_layer": -0.056}, "r2SCAN": {"vacuum_step_hafnia_less_silica_eV": -1.387, "slab_gap_eV": 4.178, "highest_filled_state_shares": {"O": 0.95, "Si": 0.0, "Hf": 0.04, "Be": 0.0, "Sr": 0.0}, "lowest_empty_state_shares": {"O": 0.37, "Si": 0.0, "Hf": 0.62, "Be": 0.0, "Sr": 0.02}, "threshold_shift_V": -0.206, "largest_force_left_eV_per_angstrom": 0.091, "dopants": {"Be": {"effective_coordination_number": 3.31, "oxygen_bond_angstrom": 1.59, "share_of_its_oxygens_on_Si": 0.4, "share_of_its_oxygens_on_Hf": 0.67}, "Sr": {"effective_coordination_number": 5.62, "oxygen_bond_angstrom": 2.609, "share_of_its_oxygens_on_Si": 0.38, "share_of_its_oxygens_on_Hf": 0.77}}, "Si_O_Si_bridges": 43, "oxygens_on_one_Si": 10, "O_O_bonds": 0}, "structure_from_the_learned_potentials": {"cell_angstrom": [10.5, 10.5, 28.0], "elements": "O O O Si O O Si O O Si Si Si O O Si Si O Si O Si O Si Si Si O O Si O Si O O O Si Si O O Si O O Si O O Si O O O O O O O O O O Si O Si Si O O Si O O O O O O O O Si O O O O O O O Hf Hf Hf Hf Hf Hf O Hf O Hf O O O O Hf O Hf O O O Hf O O Hf O O O O O O Hf Hf O O O O Hf Hf O O O O O O O O O O Hf O O O O O Hf Hf Hf Hf O Hf O Hf O O O O O Hf Be O O Be Be Be O O O O Be Be Sr O O Sr", "tags": "1001000010000011101111011111001000101000010000101111001100011000011101012112222121111112122211222211221111112121212121112122212122112222121212211111111111111111", "positions_angstrom": [[0.727, 6.639, 12.5], [1.394, 6.51, 7.495], [8.62, 4.161, 5.238], [0.933, 7.421, 11.067], [8.257, 10.079, 8.777], [5.277, 7.773, 5.709], [3.845, 8.242, 6.277], [9.301, 0.424, 6.676], [5.12, 8.431, 10.12], [4.896, 7.31, 8.988], [1.675, 0.043, 8.863], [8.517, 4.153, 8.366], [9.757, 8.275, 7.409], [2.667, 0.768, 7.826], [8.356, 10.218, 10.371], [6.939, 2.433, 11.123], [5.667, 2.326, 12.09], [6.628, 7.547, 6.563], [4.535, 6.001, 9.947], [4.436, 1.35, 11.601], [4.191, 1.858, 10.044], [8.664, 6.087, 13.889], [4.367, 3.67, 6.28], [5.912, 8.994, 11.407], [9.873, 10.181, 10.82], [2.237, 6.811, 10.34], [8.902, 4.641, 11.394], [1.233, 8.846, 11.757], [2.022, 5.938, 6.112], [6.277, 7.185, 8.13], [7.486, 9.06, 11.062], [3.202, 4.806, 6.146], [3.911, 0.792, 6.816], [8.727, 9.536, 7.327], [6.502, 2.805, 9.597], [3.847, 7.892, 7.881], [0.815, 10.375, 11.497], [3.892, 2.138, 5.858], [4.679, 3.568, 7.87], [0.535, 7.675, 8.216], [0.061, 2.708, 6.406], [7.945, 3.414, 11.923], [7.195, 4.681, 5.908], [7.486, 8.92, 6.496], [1.434, 8.998, 8.459], [0.747, 5.16, 5.396], [9.849, 4.992, 14.283], [3.81, 9.864, 6.035], [10.444, 7.343, 9.756], [7.786, 1.074, 11.023], [7.35, 0.336, 14.724], [1.707, 2.918, 14.186], [7.202, 4.192, 7.446], [10.064, 4.243, 6.057], [8.45, 5.936, 12.269], [3.412, 6.08, 11.165], [5.148, 2.332, 8.798], [7.341, 6.294, 5.847], [0.371, 0.977, 8.662], [4.619, 7.637, 13.599], [1.97, 0.284, 10.418], [2.702, 7.331, 5.523], [9.688, 4.899, 7.509], [8.979, 2.593, 8.482], [5.714, 4.137, 5.43], [2.867, 4.766, 11.912], [3.236, 1.407, 12.594], [8.511, 4.84, 9.829], [9.943, 1.676, 7.531], [3.652, 7.152, 12.406], [5.21, 1.019, 7.812], [5.148, 10.376, 11.673], [9.999, 0.819, 22.762], [7.403, 5.768, 14.844], [8.127, 10.375, 17.251], [1.25, 3.212, 20.746], [3.002, 4.629, 21.228], [1.25, 1.967, 22.334], [8.255, 7.211, 22.337], [8.154, 8.89, 18.657], [6.502, 4.63, 21.227], [8.174, 3.095, 18.535], [5.145, 10.333, 16.739], [10.176, 0.43, 17.467], [1.159, 1.798, 17.148], [1.25, 4.64, 13.148], [6.354, 8.16, 15.764], [8.261, 8.461, 20.755], [8.039, 2.708, 16.555], [1.251, 5.74, 20.947], [10.002, 9.876, 21.24], [1.253, 8.461, 20.754], [1.208, 3.327, 18.518], [8.674, 7.797, 17.145], [10.005, 8.508, 22.717], [3.001, 8.51, 22.71], [8.251, 1.964, 22.332], [2.999, 3.262, 22.703], [1.157, 9.534, 16.979], [8.188, 9.079, 15.452], [10.0, 3.26, 22.708], [4.75, 0.491, 20.944], [9.954, 9.644, 19.072], [1.525, 8.706, 14.45], [6.391, 9.735, 19.165], [3.13, 9.91, 19.126], [4.789, 0.41, 18.587], [3.131, 5.996, 16.309], [4.753, 5.744, 20.939], [1.893, 6.05, 14.641], [6.498, 3.261, 22.698], [2.916, 4.35, 19.178], [2.999, 9.878, 21.236], [6.448, 1.421, 16.125], [3.006, 6.067, 22.756], [6.21, 1.972, 18.287], [8.253, 0.488, 20.948], [9.771, 1.892, 18.802], [10.399, 4.13, 11.732], [4.784, 2.327, 15.569], [3.0, 0.821, 22.759], [9.962, 4.414, 18.685], [1.249, 0.489, 20.949], [4.748, 3.218, 20.744], [6.5, 9.879, 21.236], [9.084, 7.63, 14.334], [6.502, 6.068, 22.755], [3.614, 2.052, 18.015], [8.257, 3.212, 20.746], [8.253, 5.741, 20.944], [2.796, 2.293, 15.902], [4.768, 3.715, 18.526], [4.749, 1.967, 22.328], [4.754, 7.214, 22.334], [10.002, 6.066, 22.76], [10.002, 4.627, 21.232], [9.957, 10.426, 15.416], [1.253, 7.212, 22.338], [2.03, 4.109, 16.706], [6.504, 8.51, 22.708], [3.713, 7.982, 16.946], [4.752, 8.466, 20.752], [6.498, 0.821, 22.756], [2.162, 8.413, 18.164], [4.9, 8.859, 16.05], [5.948, 8.071, 12.766], [0.673, 0.859, 12.747], [1.326, 7.324, 13.851], [2.786, 9.595, 14.444], [1.981, 1.45, 13.435], [1.641, 6.595, 17.613], [4.765, 6.459, 14.726], [4.64, 4.97, 17.049], [2.263, 0.494, 14.934], [6.254, 6.646, 15.284], [0.936, 9.856, 15.342], [10.062, 5.875, 16.585], [6.639, 4.415, 19.09], [4.166, 8.959, 14.469], [9.253, 1.932, 13.886]]}, "structure_after_r2SCAN": {"cell_angstrom": [10.5, 10.5, 28.0], "elements": "O O O Si O O Si O O Si Si Si O O Si Si O Si O Si O Si Si Si O O Si O Si O O O Si Si O O Si O O Si O O Si O O O O O O O O O O Si O Si Si O O Si O O O O O O O O Si O O O O O O O Hf Hf Hf Hf Hf Hf O Hf O Hf O O O O Hf O Hf O O O Hf O O Hf O O O O O O Hf Hf O O O O Hf Hf O O O O O O O O O O Hf O O O O O Hf Hf Hf Hf O Hf O Hf O O O O O Hf Be O O Be Be Be O O O O Be Be Sr O O Sr", "tags": "1001000010000011101111011111001000101000010000101111001100011000011101012112222121111112122211222211221111112121212121112122212122112222121212211111111111111111", "positions_angstrom": [[0.769, 6.528, 12.417], [1.394, 6.51, 7.495], [8.62, 4.161, 5.238], [0.981, 7.318, 11.0], [8.257, 10.079, 8.777], [5.277, 7.773, 5.709], [3.845, 8.242, 6.277], [9.301, 0.424, 6.676], [5.089, 8.444, 10.101], [4.896, 7.31, 8.988], [1.675, 0.043, 8.863], [8.517, 4.153, 8.366], [9.757, 8.275, 7.409], [2.667, 0.768, 7.826], [8.392, 10.173, 10.364], [6.988, 2.381, 11.102], [5.72, 2.286, 12.075], [6.628, 7.547, 6.563], [4.59, 5.968, 9.907], [4.479, 1.327, 11.584], [4.2, 1.862, 10.046], [8.723, 5.976, 13.801], [4.367, 3.67, 6.28], [5.927, 8.964, 11.369], [9.911, 10.03, 10.785], [2.252, 6.673, 10.254], [8.932, 4.594, 11.334], [1.342, 8.74, 11.659], [2.022, 5.938, 6.112], [6.277, 7.185, 8.13], [7.496, 9.026, 11.028], [3.202, 4.806, 6.146], [3.911, 0.792, 6.816], [8.727, 9.536, 7.327], [6.528, 2.742, 9.583], [3.847, 7.892, 7.881], [0.852, 10.253, 11.45], [3.892, 2.138, 5.858], [4.679, 3.568, 7.87], [0.535, 7.675, 8.216], [0.061, 2.708, 6.406], [7.981, 3.382, 11.891], [7.195, 4.681, 5.908], [7.486, 8.92, 6.496], [1.434, 8.998, 8.459], [0.747, 5.16, 5.396], [9.889, 4.85, 14.159], [3.81, 9.864, 6.035], [10.454, 7.288, 9.73], [7.886, 1.047, 11.038], [7.402, 0.189, 14.535], [1.69, 2.789, 14.082], [7.202, 4.192, 7.446], [10.064, 4.243, 6.057], [8.493, 5.894, 12.19], [3.437, 5.967, 11.086], [5.148, 2.332, 8.798], [7.341, 6.294, 5.847], [0.371, 0.977, 8.662], [4.659, 7.513, 13.487], [1.992, 0.264, 10.409], [2.702, 7.331, 5.523], [9.688, 4.899, 7.509], [8.979, 2.593, 8.482], [5.714, 4.137, 5.43], [2.914, 4.635, 11.817], [3.275, 1.366, 12.568], [8.482, 4.851, 9.806], [9.943, 1.676, 7.531], [3.653, 7.036, 12.332], [5.21, 1.019, 7.812], [5.199, 10.358, 11.661], [10.076, 0.626, 22.556], [7.466, 5.656, 14.755], [8.179, 10.212, 17.068], [1.326, 3.019, 20.54], [3.079, 4.436, 21.021], [1.326, 1.774, 22.128], [8.332, 7.018, 22.131], [8.216, 8.721, 18.462], [6.578, 4.437, 21.021], [8.257, 2.93, 18.332], [5.205, 10.2, 16.566], [10.232, 0.285, 17.289], [1.239, 1.646, 16.996], [1.288, 4.506, 13.026], [6.417, 8.031, 15.647], [8.338, 8.268, 20.549], [8.161, 2.511, 16.342], [1.328, 5.547, 20.741], [10.079, 9.682, 21.034], [1.33, 8.268, 20.548], [1.3, 3.172, 18.337], [8.768, 7.648, 16.96], [10.082, 8.315, 22.51], [3.078, 8.316, 22.504], [8.327, 1.771, 22.126], [3.076, 3.069, 22.496], [1.216, 9.393, 16.808], [8.25, 8.948, 15.286], [10.077, 3.067, 22.501], [4.827, 0.298, 20.737], [10.019, 9.475, 18.874], [1.598, 8.563, 14.325], [6.457, 9.575, 18.966], [3.206, 9.76, 18.929], [4.864, 0.265, 18.415], [3.214, 5.87, 16.17], [4.829, 5.551, 20.733], [1.941, 5.898, 14.525], [6.575, 3.068, 22.492], [3.008, 4.187, 18.983], [3.076, 9.685, 21.03], [6.518, 1.271, 15.947], [3.082, 5.874, 22.549], [6.297, 1.815, 18.091], [8.33, 0.294, 20.742], [9.817, 1.723, 18.626], [10.434, 4.061, 11.6], [4.872, 2.238, 15.442], [3.077, 0.628, 22.552], [10.044, 4.25, 18.518], [1.325, 0.296, 20.743], [4.825, 3.024, 20.538], [6.577, 9.685, 21.03], [9.187, 7.503, 14.218], [6.579, 5.874, 22.548], [3.682, 1.897, 17.836], [8.333, 3.019, 20.54], [8.33, 5.547, 20.737], [2.873, 2.149, 15.748], [4.854, 3.563, 18.32], [4.826, 1.774, 22.122], [4.83, 7.02, 22.128], [10.078, 5.872, 22.554], [10.079, 4.434, 21.026], [10.014, 10.279, 15.25], [1.329, 7.019, 22.132], [2.146, 3.961, 16.545], [6.58, 8.316, 22.501], [3.768, 7.858, 16.786], [4.828, 8.273, 20.545], [6.575, 0.628, 22.55], [2.21, 8.275, 18.003], [4.965, 8.729, 15.908], [5.976, 7.962, 12.662], [0.695, 0.722, 12.703], [1.405, 7.18, 13.743], [2.847, 9.461, 14.33], [1.993, 1.331, 13.36], [1.722, 6.445, 17.476], [4.826, 6.333, 14.602], [4.754, 4.9, 16.915], [2.316, 0.355, 14.809], [6.304, 6.512, 15.194], [0.993, 9.716, 15.189], [10.155, 5.737, 16.45], [6.724, 4.247, 18.894], [4.227, 8.839, 14.351], [9.296, 1.863, 13.806]]}, "run_times": ["melt and quench of 2 cells with the learned potential PET-MAD, 64 runs (160 atoms): 2,404 to 5,234 s each on 4 vCPUs (AMD EPYC, Intel Xeon).", "r²SCAN relaxation, 128 runs (160 atoms): 104 to 851 s each on 16 vCPUs (AMD EPYC, Intel Xeon).", "HSE06 single point, 4 runs (160 atoms): 372 to 573 s each on 16 vCPUs (AMD EPYC, Intel Xeon)."]}